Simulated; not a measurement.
{"formula": "Y3Mg2", "space_group": "P4/mmm", "property": "relaxed structure and formation energy", "method": {"name": "r²SCAN", "program": "dft", "known_error": "On alloys and other crystals with few anions or none in our tests, it missed measured formation enthalpies by 0.05 eV per atom and volumes by 1.5% on average. Its competing phases and elements may have used any of our builds. Put on one zero, their energies agreed within 0.13 meV per atom in nine of ten, but about one magnetic run in fifty ended in another state."}, "notes": ["A learned potential took the relaxation's first steps, and DFT finished it. No distortion of lower symmetry was looked for, except any that an order of spins or orbitals brings, so the crystal may be unstable against one.", "The hull is built from a list of measured and predicted phases of these elements, in the same method. Most of those were relaxed by a learned potential and then loosely by DFT, which in a few left the potential's cell as it was.", "In our tests the cohesive energies of 22 transition metals missed by 0.4 eV per atom on average, and a compound carries its elements' errors in proportion.", "The states at the Fermi level are averaged over about 0.1 eV.", "A label such as Y1 counts that element's sites, in the structure's order.", "The formation energy is relative to hcp Y (ferromagnetic in r²SCAN, unlike the real metal; the moments lower that metal by about 40 meV per Y atom) and hcp Mg.", "Our list of phases has no other structure of this formula, so none was compared.", "r²SCAN can give a metal moments that are too large, or that the real one lacks, and can choose the wrong order."], "structure": {"cell": {"a": 3.796, "c": 20.111}, "sites": [["Y", "1a", 0, 0, 0], ["Y", "1d", 0.5, 0.5, 0.5], ["Y", "2g", 0, 0, 0.1907], ["Y", "2g", 0, 0, 0.3843], ["Mg", "2h", 0.5, 0.5, 0.0955], ["Mg", "2h", 0.5, 0.5, 0.2868]], "relaxed_in": "r²SCAN", "before_relaxation": {"source": "a calculated one from the Alexandria database", "space_group": "P4/mmm", "cell": {"a": 3.751, "c": 20.312}, "sites": [["Y", "1a", 0, 0, 0], ["Y", "1d", 0.5, 0.5, 0.5], ["Y", "2g", 0, 0, 0.19], ["Y", "2g", 0, 0, 0.3809], ["Mg", "2h", 0.5, 0.5, 0.0955], ["Mg", "2h", 0.5, 0.5, 0.2846]]}}, "values": {"formation_energy_eV_per_atom": -0.082, "energy_above_hull_meV_per_atom": 8, "cohesive_energy_eV_per_atom": 3.24, "band_gap_eV": 0.0, "states_at_fermi_level_per_eV_per_atom": 0.96, "unenhanced_sommerfeld_coefficient_mJ_per_K2_per_mol_of_atoms": 2.25, "density_g_per_cm3": 3.61, "volume_Å3_per_atom": 28.98, "magnetic_order": "antiferromagnetic", "kind_of_order_is_decided_in_this_method": true, "net_moment_μB_per_formula_unit": 0.0, "dimensions_of_bonding": 3, "is_polar": false, "nearest_neighbours_Å": {"Y–Mg": 3.3, "Y–Y": 3.55}, "neighbours": {"Y1": "8 Mg at 3.30 Å and 6 Y (4 at 3.80 and 2 at 3.84 Å)", "Y2": "12 Y (8 at 3.55 and 4 at 3.80 Å)", "Y3": "8 Mg (4 at 3.30 and 4 at 3.31 Å) and 6 Y (4 at 3.80, 1 at 3.84 and 1 at 3.89 Å)", "Y4": "4 Mg at 3.32 Å and 9 Y (4 at 3.55, 4 at 3.80 and 1 at 3.89 Å)", "Mg1": "8 Y at 3.30 Å [cube]", "Mg2": "8 Y (4 at 3.31 and 4 at 3.32 Å)"}, "shortest_distances_of_other_pairs_Å": {"Mg–Mg": 3.8}, "lowest_mixture_of_other_formulas": [{"formula": "YMg", "space_group": "Pm-3m", "share_of_atoms": 0.8, "formation_energy_eV_per_atom": -0.112, "structure_is_from": "the Materials Project"}, {"formula": "Y", "share_of_atoms": 0.2}], "energy_above_that_mixture_meV_per_atom": 8}, "notes_on_the_results": {"notes": ["The relaxed crystal is itself among the listed phases, one from Alexandria."]}, "run_times": {"relaxation_and_ground_state": ["The learned potential PET-MAD, first guess at the structure, which DFT may not use (10 atoms): 12 s on 4 vCPUs (Intel Xeon).", "r²SCAN single point, 8 runs (10 atoms): from 10 s (128 k-points, light settings) to 90 s (128 k-points, spin-polarised, light settings) on 4 vCPUs (Intel Xeon), summing to 6.5 min.", "r²SCAN single point, 8 runs (spin-polarised): from 17 s (20 atoms, 64 k-points, light settings) to 62 s (10 atoms, 324 k-points) on 16 vCPUs, summing to 5.0 min.", "r²SCAN relaxation, 2 runs (10 atoms, 128 k-points, spin-polarised): 24 s (6 steps) and 36 s (4 steps) on 16 vCPUs.", "r²SCAN single point, 4 runs (20 atoms, spin-polarised, light settings): from 52 s to 1.7 min (both of those: 64 k-points) on 16 vCPUs, summing to 4.9 min.", "r²SCAN single point with band energies (10 atoms, 324 k-points, bands at 111 k-points, spin-polarised): 37 s on 16 vCPUs (Intel Xeon).", "Together these used 3.5 vCPU-hours."]}}